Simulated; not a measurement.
{"series": "A free film of Hf0.5Zr0.5O2 with faces that come from the fluorite cube's {111}, 2 layers of cations thick, with its lattice free, bare", "what_changes": "the phase and its face", "about": "These values are gathered from the members' own records, and the series may have further members that aren't given here. A pair of members is compared in the methods that have both. The methods disagree on it if two put it in opposite orders, each by more than any stated margin, and it's otherwise too close to tell if one is within that margin. Signs are counted likewise. A percentage is null where the mean size is within the margin. Agreement between methods doesn't show that they're right.", "quantities": [{"quantity": "the film's energy over the compound's usual crystal, in meV per cation", "methods_and_checks": ["Single points, in VASP unless another code is named, on r²SCAN+rVV10 structures that the learned potential PET-MAD searched, at 0 K with static nuclei. One-shot HSE06 is HSE06's energy and levels on r²SCAN+rVV10's orbitals, without self-consistency. r²SCAN+rVV10's bare surface energies, as means over Wulff shapes, against 17 measured on oxides, nearly all by calorimetry on powders: 28% off on average (our mark is 25%), and 7 are too large in size; the changes between them are 79% off (mark 50%), and 37 of 49 go the right way. This missed our marks. The measurements disagree too: monoclinic ZrO2 has 3.45 J/m² by its heat of solution (Radha et al., 2009), and 1.93 by that of adsorbing water (Drazin and Castro, 2015). r²SCAN+rVV10's shifts of the outer atoms, against 18 from diffraction on TiO2, Al2O3, MgO and ZnO: 64% off on average (our mark is 40%), and 12 are too large in size; 16 of 18 have the right sign. This missed our marks. A search with twice the effort, from another seed, found a lower form, by over 0.02 J/m², in 0 of 40 bare films that keep their phase. The largest gain was 0.00 J/m², or 0% of their mean surface energy. The records give the forms so found, but a film with no such start may have missed as much."], "members": [{"member": "monoclinic (P2₁/c), (-111)", "r²SCAN+rVV10": 894.8, "r²SCAN": 757.4, "PBEsol": 701.8, "LDA": 819.4, "one-shot HSE06": 671.4, "HSE06": 670.3}, {"member": "monoclinic (P2₁/c), (111)", "note": "It has left its phase, as it was cut.", "r²SCAN+rVV10": 840.5, "r²SCAN": 727.4, "PBEsol": 664.3, "LDA": 743.6, "one-shot HSE06": 654.3, "HSE06": 652.8}, {"member": "polar orthorhombic (Pca2₁), (111)", "note": "It has left its phase, as it was cut.", "r²SCAN+rVV10": 844.0, "r²SCAN": 730.0, "PBEsol": 668.7, "LDA": 755.4, "one-shot HSE06": 657.4, "HSE06": 656.5}, {"member": "tetragonal (P4₂/nmc), (101)", "note": "It has left its phase, as it was cut.", "r²SCAN+rVV10": 840.4, "r²SCAN": 727.3, "PBEsol": 664.6, "LDA": 744.0, "one-shot HSE06": 654.2, "HSE06": 652.7}], "agreement": {"margin": 8.0, "all methods": {"on_each_member's_sign": {"agree": 4, "disagree": 0}, "on_each_pair's_order": {"agree": 3, "disagree": 0, "too_close_to_tell": 3}}, "r²SCAN against r²SCAN+rVV10": {"on_each_member's_sign": {"agree": 4, "disagree": 0}, "on_each_pair's_order": {"agree": 3, "disagree": 0, "too_close_to_tell": 3}, "mean_difference": -119.0, "mean_absolute_difference_as_percent_of_the_mean_size": 14.0, "mean_absolute_difference_in_changes_between_members_as_percent_of_their_mean_size": 44.3}, "PBEsol against r²SCAN+rVV10": {"on_each_member's_sign": {"agree": 4, "disagree": 0}, "on_each_pair's_order": {"agree": 3, "disagree": 0, "too_close_to_tell": 3}, "mean_difference": -180.0, "mean_absolute_difference_as_percent_of_the_mean_size": 21.1, "mean_absolute_difference_in_changes_between_members_as_percent_of_their_mean_size": 32.1}, "LDA against r²SCAN+rVV10": {"on_each_member's_sign": {"agree": 4, "disagree": 0}, "on_each_pair's_order": {"agree": 3, "disagree": 0, "too_close_to_tell": 3}, "mean_difference": -89.3, "mean_absolute_difference_as_percent_of_the_mean_size": 10.4, "mean_absolute_difference_in_changes_between_members_as_percent_of_their_mean_size": 43.4}, "one-shot HSE06 against r²SCAN+rVV10": {"on_each_member's_sign": {"agree": 4, "disagree": 0}, "on_each_pair's_order": {"agree": 3, "disagree": 0, "too_close_to_tell": 3}, "mean_difference": -196.0, "mean_absolute_difference_as_percent_of_the_mean_size": 22.9, "mean_absolute_difference_in_changes_between_members_as_percent_of_their_mean_size": 67.2}, "HSE06 against r²SCAN+rVV10": {"on_each_member's_sign": {"agree": 4, "disagree": 0}, "on_each_pair's_order": {"agree": 3, "disagree": 0, "too_close_to_tell": 3}, "mean_difference": -197.0, "mean_absolute_difference_as_percent_of_the_mean_size": 23.0, "mean_absolute_difference_in_changes_between_members_as_percent_of_their_mean_size": 66.6}}}, {"quantity": "the film's gap, in eV", "methods_and_checks": ["Single points, in VASP unless another code is named, on r²SCAN+rVV10 structures that the learned potential PET-MAD searched, at 0 K with static nuclei. One-shot HSE06 is HSE06's energy and levels on r²SCAN+rVV10's orbitals, without self-consistency. The crystals' ionisation energies in HSE06, one-shot or self-consistent, against 9 from photoemission on oxides and GaN: 7% off on average (our mark is 10%), and 3 are too large in size; the changes between them are 71% off (mark 50%), and 24 of 27 go the right way. This missed our marks. A search with twice the effort, from another seed, found a lower form, by over 0.02 J/m², in 0 of 40 bare films that keep their phase. The largest gain was 0.00 J/m², or 0% of their mean surface energy. The records give the forms so found, but a film with no such start may have missed as much. One-shot gaps are wider than self-consistent ones by 10% in TiO2, 32% in CeO2, and within 5% of them in our other compounds that had both."], "members": [{"member": "monoclinic (P2₁/c), (-111)", "r²SCAN+rVV10": 4.62, "one-shot HSE06": 5.84, "HSE06": 5.73}, {"member": "monoclinic (P2₁/c), (111)", "note": "It has left its phase, as it was cut.", "r²SCAN+rVV10": 4.69, "one-shot HSE06": 5.9, "HSE06": 5.81}, {"member": "polar orthorhombic (Pca2₁), (111)", "note": "It has left its phase, as it was cut.", "r²SCAN+rVV10": 4.73, "one-shot HSE06": 5.96, "HSE06": 5.85}, {"member": "tetragonal (P4₂/nmc), (101)", "note": "It has left its phase, as it was cut.", "r²SCAN+rVV10": 4.69, "one-shot HSE06": 5.9, "HSE06": 5.81}], "agreement": {"margin": 0.05, "all methods": {"on_each_member's_sign": {"agree": 4, "disagree": 0}, "on_each_pair's_order": {"agree": 3, "disagree": 0, "too_close_to_tell": 3}}, "one-shot HSE06 against r²SCAN+rVV10": {"on_each_member's_sign": {"agree": 4, "disagree": 0}, "on_each_pair's_order": {"agree": 3, "disagree": 0, "too_close_to_tell": 3}, "mean_difference": 1.22, "mean_absolute_difference_as_percent_of_the_mean_size": 26.0, "mean_absolute_difference_in_changes_between_members_as_percent_of_their_mean_size": 21.2}, "HSE06 against r²SCAN+rVV10": {"on_each_member's_sign": {"agree": 4, "disagree": 0}, "on_each_pair's_order": {"agree": 3, "disagree": 0, "too_close_to_tell": 3}, "mean_difference": 1.12, "mean_absolute_difference_as_percent_of_the_mean_size": 23.9, "mean_absolute_difference_in_changes_between_members_as_percent_of_their_mean_size": 9.1}}}, {"quantity": "the mean strain of the free lattice, in per cent", "methods_and_checks": ["Single points, in VASP unless another code is named, on r²SCAN+rVV10 structures that the learned potential PET-MAD searched, at 0 K with static nuclei. One-shot HSE06 is HSE06's energy and levels on r²SCAN+rVV10's orbitals, without self-consistency. It hasn't been checked against measurements. A search with twice the effort, from another seed, found a lower form, by over 0.02 J/m², in 0 of 40 bare films that keep their phase. The largest gain was 0.00 J/m², or 0% of their mean surface energy. The records give the forms so found, but a film with no such start may have missed as much."], "members": [{"member": "monoclinic (P2₁/c), (-111)", "r²SCAN+rVV10": -2.8}, {"member": "monoclinic (P2₁/c), (111)", "note": "It has left its phase, as it was cut.", "r²SCAN+rVV10": -9.6}, {"member": "polar orthorhombic (Pca2₁), (111)", "note": "It has left its phase, as it was cut.", "r²SCAN+rVV10": -7.0}, {"member": "tetragonal (P4₂/nmc), (101)", "note": "It has left its phase, as it was cut.", "r²SCAN+rVV10": -5.9}]}]}